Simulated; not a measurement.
{"formula": "Ba2BiAlS5", "space_group": "Pnma", "property": "relaxed structure and formation energy", "method": {"name": "r²SCAN+rVV10", "program": "dft", "known_error": "On compounds with a large volume per atom in our tests, it missed measured formation enthalpies by 0.06 eV per atom and volumes by 1.7% on average. Its competing phases and elements may have used one too. Put on one zero, their energies agreed within 0.13 meV per atom in nine of ten, but about one magnetic run in fifty ended in another state."}, "notes": ["A learned potential took the relaxation's first steps, and DFT finished it. No distortion of lower symmetry was looked for, except any that an order of spins or orbitals brings, so the crystal may be unstable against one.", "The values with spin–orbit coupling rest on a further run, with no atom moved. All the others leave it out. In our tests on four compounds of Pb, formation energies lay 0.12 eV per atom below measured enthalpies on average without the coupling, and 0.03 below with it.", "The hull is built from a list of measured and predicted phases of these elements, in the same method. Most of those were relaxed by a learned potential and then loosely by DFT, which in a few left the potential's cell as it was.", "Without spin–orbit coupling, which lowers free atoms of Tl, Pb, Bi and Po, the cohesive energy is too high.", "A label such as S1 counts that element's sites, in the structure's order.", "The formation energy is relative to bcc Ba, rhombohedral Bi, fcc Al and orthorhombic S₈.", "Our list of phases has no other structure of this formula, so none was compared.", "Without spin–orbit coupling, the gap in r²SCAN+rVV10 of a compound of Pb, Bi or Po can be far wider than the real one, as it is in PbTe and Bi₂Te₃.", "With spin–orbit coupling a gap in r²SCAN+rVV10 is usually too narrow, so it needn't be nearer the real one than the gap without."], "caution": "Some of these results are doubtful; see the notes after them.", "structure": {"cell": {"a": 12.151, "b": 8.916, "c": 8.901}, "sites": [["Ba", "8d", 0.1774, 0.0094, 0.114], ["Bi", "4c", 0.4842, 0.25, 0.9595], ["Al", "4c", 0.4054, 0.25, 0.3246], ["S", "4c", 0.0046, 0.25, 0.9695], ["S", "4c", 0.2265, 0.25, 0.3781], ["S", "4c", 0.2859, 0.25, 0.869], ["S", "8d", 0.0549, 0.5506, 0.6768]], "relaxed_in": "r²SCAN+rVV10", "before_relaxation": {"source": "a guess, made by putting other elements into another crystal's structure, and relaxing or resizing it with learned potentials", "space_group": "Pnma", "cell": {"a": 12.253, "b": 8.935, "c": 9.077}, "sites": [["Ba", "8d", 0.1773, 0.0079, 0.1148], ["Bi", "4c", 0.4855, 0.25, 0.9624], ["Al", "4c", 0.4067, 0.25, 0.3211], ["S", "4c", 0.0056, 0.25, 0.9767], ["S", "4c", 0.2295, 0.25, 0.376], ["S", "4c", 0.2891, 0.25, 0.8705], ["S", "8d", 0.0538, 0.5512, 0.6751]]}}, "values": {"formation_energy_eV_per_atom": -1.681, "energy_above_hull_meV_per_atom": 0, "cohesive_energy_eV_per_atom": 4.58, "band_gap_eV": 2.81, "gap_is_direct": false, "least_direct_gap_eV": 2.84, "density_g_per_cm3": 4.62, "volume_Å3_per_atom": 26.79, "magnetic_order": "none", "formation_energy_with_spin_orbit_eV_per_atom": -1.649, "band_gap_with_spin_orbit_eV": 2.42, "least_direct_gap_with_spin_orbit_eV": 2.45, "dimensions_of_bonding": 3, "is_polar": false, "nearest_neighbours_Å": {"Al–S": 2.19, "Bi–S": 2.54, "Ba–S": 3.24}, "neighbours": {"Ba": "8 S at 3.24 to 3.40 Å", "Bi": "6 S (3 at 2.54 to 2.67 and 3 at 3.06 to 3.28 Å) [1 more S at 3.83 Å]", "Al": "4 S (1 at 2.19, 1 at 2.23 and 2 at 2.26 Å) [AlS₄ tetrahedron, angles 104 to 112°]", "S1": "1 Al at 2.19 Å and 4 Ba (2 at 3.27 and 2 at 3.29 Å)", "S2": "1 Al at 2.23 Å, 4 Ba (2 at 3.24 and 2 at 3.33 Å) and 1 Bi at 3.28 Å", "S3": "1 Bi at 2.54 Å and 4 Ba (2 at 3.27 and 2 at 3.33 Å)", "S4": "1 Al at 2.26 Å, 2 Bi at 2.67 and 3.06 Å and 2 Ba at 3.32 and 3.40 Å"}, "shortest_distances_of_other_pairs_Å": {"Bi–Al": 3.39, "Ba–Al": 3.61}, "lowest_mixture_of_other_formulas": [{"formula": "BaBi2S4", "space_group": "P-6", "share_of_atoms": 0.389, "formation_energy_eV_per_atom": -1.084, "structure_is_from": "the Materials Project"}, {"formula": "Ba2Al2S5", "space_group": "C2/c", "share_of_atoms": 0.333, "formation_energy_eV_per_atom": -1.918, "structure_is_by_analogy": true}, {"formula": "Ba5Al2S8", "space_group": "Cmce", "share_of_atoms": 0.278, "formation_energy_eV_per_atom": -2.154, "structure_is_by_analogy": true}], "energy_above_that_mixture_meV_per_atom": -22}, "notes_on_the_results": {"notes": ["Through its 8 S, Ba shares faces with 2 Ba, edges with 3 Ba, 4 Bi and 3 Al, and corners with 8 Ba. Through its 6 S, Bi shares edges with 8 Ba, 2 Bi and 1 Al, and corners with 3 Al. Through its 4 S, Al shares edges with 6 Ba and 1 Bi, and corners with 3 Bi.", "The relaxed crystal is itself among the listed phases, one built by analogy with a form of Ba₂BiGaS₅.", "No moments survive from a start with parallel spins.", "The band gap is indirect, from the zone-boundary point k = (0, 0.5, 0.5) to a point near k = (0, 0, 0.31). The least direct gap lies at a point near k = (0, 0, 0.31). Here k is in the reciprocal axes of the conventional cell.", "Its band edges weren't searched for again with spin–orbit coupling, so its gap with that may be too wide."]}, "run_times": {"relaxation_and_ground_state": ["The learned potential PET-MAD, first guess at the structure, which DFT may not use (36 atoms): 15 s on 4 vCPUs (AMD EPYC).", "r²SCAN+rVV10 single point, 2 runs (36 atoms): 19 s (36 k-points) and 27 s (18 k-points, spin-polarised) on 16 vCPUs (AMD EPYC).", "r²SCAN+rVV10 single point (36 atoms, 8 k-points): 25 s on 4 vCPUs (AMD EPYC).", "r²SCAN+rVV10 relaxation (36 atoms, 18 k-points, 7 steps): 26 s on 16 vCPUs (AMD EPYC).", "r²SCAN+rVV10 single point with band energies, 2 runs (36 atoms, 18 k-points): 25 s (bands at 19 k-points) and 37 s (bands at 49 k-points) on 16 vCPUs (AMD EPYC).", "r²SCAN+rVV10+SOC single point with band energies (36 atoms, 8 k-points, bands at 14 k-points): 53 s on 16 vCPUs (AMD EPYC).", "Together these used 53 vCPU-minutes."]}}